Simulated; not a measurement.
{"formula": "BaCuFeF7", "space_group": "Cc", "property": "altermagnetism and spin splitting", "method": {"name": "r²SCAN+U (U = 3 eV on Cu and 2.5 eV on Fe)", "program": "dft", "known_error": "Its classing of a given order agreed with a second analysis for all 137 antiferromagnets in our tests, so it is as sure as the calculated order and structure."}, "notes": ["In the calculated order, spins are opposed in all of the Cu–Fe pairs at 3.23 Å and in all of the Cu–Cu pairs at 3.39 Å. The real crystal's pattern can be another.", "The remaining notes are on the crystal's structure and ground state.", "A real form can lie above another if it is made at high pressure or temperature. DFT can also misrank two forms, as r²SCAN puts rutile above anatase, and hcp Co above bcc.", "In our tests on five chlorides and bromides, the gap in r²SCAN with a U was up to 1.5 eV too narrow. We have tested no fluoride, whose gap may be several eV too narrow.", "r²SCAN+U can choose the wrong magnetic order, or give one to a crystal that really has none.", "Where Cu is beyond divalent, the gap and the moments can be false: r²SCAN with a U gave both to LaCuO₃, whose films are paramagnetic metals (Wang et al., arXiv:2504.07369, 2025)."], "values": {"is_altermagnet": false, "largest_spin_moment_within_a_sphere_μB": 4.02, "best_other_order_less_best_altermagnet_meV_per_magnetic_atom": -2.0}, "structure": {"cell": {"a": 10.717, "b": 10.019, "c": 5.611, "beta": 118.92}, "sites": [["Ba", "4a", 0, 0.1832, 0], ["Cu", "4a", 0.1893, 0.4047, 0.6273], ["Fe", "4a", 0.3138, 0.111, 0.8549], ["F", "4a", 0.0092, 0.3176, 0.5199], ["F", "4a", 0.1265, 0.4249, 0.2321], ["F", "4a", 0.1309, 0.0449, 0.753], ["F", "4a", 0.2634, 0.2758, 0.9741], ["F", "4a", 0.2649, 0.2003, 0.5204], ["F", "4a", 0.3725, 0.4592, 0.7262], ["F", "4a", 0.3728, 0.0458, 0.2294]], "relaxed_in": "r²SCAN+U (U = 3 eV on Cu and 2.5 eV on Fe)", "starting_structure": "a calculated one from the Open Quantum Materials Database"}, "ground_state": {"method": "r²SCAN+U", "program": "dft", "energy_above_hull_meV_per_atom": 11, "magnetic_order": "antiferromagnetic"}, "notes_on_the_results": {"notes": ["It isn't an altermagnet, since a translation takes one spin's atoms to the other's, which makes the two spins' bands the same at every k-point. Of the orders that were searched, the best altermagnet lies 2 meV per Cu or Fe atom higher. That compares the best order of each sort on the structure and k-points of the search's rougher runs, and so leaves out what each gains by relaxing.", "The remaining notes are on the crystal's structure and ground state.", "The crystal lies 11 meV per atom above another structure of this formula, one from the Materials Project in space group C2."]}}